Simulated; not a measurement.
{"formula": "K2AgSnBr6", "space_group": "I4/m", "property": "relaxed structure and formation energy", "method": {"name": "r²SCAN+rVV10", "program": "dft"}, "notes": ["A learned potential took the relaxation's first steps, and DFT finished it. No distortion of lower symmetry was looked for, except any that an order of spins or orbitals brings, so the crystal may be unstable against one.", "The values with spin–orbit coupling rest on a further run, with no atom moved. All the others leave it out.", "The hull is built from a list of measured and predicted phases of these elements, in the same method. Most of those were relaxed by a learned potential and then loosely by DFT, which in a few left the potential's cell as it was.", "In our tests the cohesive energies of 22 transition metals missed by 0.4 eV per atom on average, and a compound carries its elements' errors in proportion.", "The states at the Fermi level are averaged over about 0.1 eV.", "A label such as Br1 counts that element's sites, in the structure's order.", "The formation energy is relative to bcc K, fcc Ag, grey Sn and solid Br₂.", "Our list of phases has no other structure of this formula, so none was compared."], "caution": "Some of these results are doubtful; see the notes after them.", "values": {"formation_energy_eV_per_atom": -1.189, "energy_above_hull_meV_per_atom": 37, "cohesive_energy_eV_per_atom": 2.93, "band_gap_eV": 0.0, "states_at_fermi_level_per_eV_per_atom": 0.17, "unenhanced_sommerfeld_coefficient_mJ_per_K2_per_mol_of_atoms": 0.4, "density_g_per_cm3": 4.1, "volume_Å3_per_atom": 31.74, "magnetic_order": "none", "formation_energy_with_spin_orbit_eV_per_atom": -1.184, "band_gap_with_spin_orbit_eV": 0.0, "states_at_fermi_level_with_spin_orbit_per_eV_per_atom": 0.17, "dimensions_of_bonding": 3, "is_polar": false, "nearest_neighbours_Å": {"Ag–Br": 2.75, "Sn–Br": 2.77, "K–Br": 3.42}, "neighbours": {"K": "8 Br (4 at 3.42 and 4 at 3.78 Å) [4 more Br at 4.35 Å]", "Ag": "6 Br (4 at 2.75 and 2 at 2.79 Å) [AgBr₆ octahedron]", "Sn": "6 Br at 2.77 Å [SnBr₆ octahedron]", "Br1": "1 Sn at 2.77 Å, 1 Ag at 2.79 Å (Sn–Br–Ag 180°) and 4 K at 3.78 Å", "Br2": "1 Ag at 2.75 Å, 1 Sn at 2.77 Å (Ag–Br–Sn 152°) and 2 K at 3.42 Å"}, "lowest_mixture_of_other_formulas": [{"formula": "K2SnBr6", "space_group": "P2_1/c", "share_of_atoms": 0.9, "formation_energy_eV_per_atom": -1.362, "structure_is_from": "the Materials Project"}, {"formula": "Ag", "share_of_atoms": 0.1}], "energy_above_that_mixture_meV_per_atom": 37}, "structure": {"cell": {"a": 7.559, "c": 11.11}, "sites": [["K", "4d", 0, 0.5, 0.25], ["Ag", "2a", 0, 0, 0], ["Sn", "2b", 0, 0, 0.5], ["Br", "4e", 0, 0, 0.251], ["Br", "8h", 0.1857, 0.3126, 0]], "relaxed_in": "r²SCAN+rVV10", "before_relaxation": {"source": "a calculated one from the Open Quantum Materials Database", "space_group": "I4/m", "cell": {"a": 7.712, "c": 11.25}, "sites": [["K", "4d", 0, 0.5, 0.25], ["Ag", "2a", 0, 0, 0], ["Sn", "2b", 0, 0, 0.5], ["Br", "4e", 0, 0, 0.2501], ["Br", "8h", 0.1872, 0.3114, 0]]}}, "notes_on_the_results": {"notes": ["Through its 6 Br, Ag shares corners with 6 Sn. Through its 6 Br, Sn shares corners with 6 Ag. That count leaves out K.", "No lower state came from starting with parallel or opposed spins.", "In our runs, under 1% of the halogen-rich crystals that began from a measured structure were metals without moments. So the real crystal may distort, split its valences or take moments, and have a gap, though HSE06 seldom opened one in such a metal's own structure."], "on_the_method": {"known_error": "On compounds with a large volume per atom in our tests, it missed measured formation enthalpies by 0.06 eV per atom and volumes by 1.7% on average. Its competing phases and elements may have used any of our builds. Put on one zero, their energies agreed within 0.13 meV per atom in nine of ten, but about one magnetic run in fifty ended in another state."}}, "run_times": {"relaxation_and_ground_state": ["The learned potential PET-MAD, first guess at the structure, which DFT may not use (10 atoms): 15 s on 4 vCPUs (Intel Xeon).", "r²SCAN+rVV10 single point, 5 runs (10 atoms): from 5 s (4×4×4 k-mesh, light settings) to 13 s (4×4×4 k-mesh, spin-polarised, light settings) on 4 vCPUs (Intel Xeon), summing to 52 s.", "r²SCAN+rVV10 single point, 3 runs: from 9 s to 14 s (both of those: 20 atoms, 32 k-points, spin-polarised, light settings) on 16 vCPUs (Intel Xeon), summing to 35 s.", "r²SCAN+rVV10 relaxation (10 atoms, 5×5×5 k-mesh, 5 steps): 10 s on 16 vCPUs (Intel Xeon).", "r²SCAN+rVV10 single point with band energies (10 atoms, 144 k-points, bands at 128 k-points): 10 s on 16 vCPUs (Intel Xeon).", "r²SCAN+rVV10 single point with density of states (10 atoms, 4×4×4 k-mesh, 8×8×8 k-mesh for the density of states): 9 s on 16 vCPUs (Intel Xeon).", "r²SCAN+rVV10+SOC single point with density of states (10 atoms, 4×4×4 k-mesh, 8×8×8 k-mesh for the density of states): 31 s on 16 vCPUs (Intel Xeon).", "Together these used 30 vCPU-minutes."]}}